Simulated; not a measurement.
{"formula": "Sr4TeSe3", "space_group": "P2/c", "property": "Bader charges", "method": {"name": "r²SCAN+rVV10, with Bader's analysis of the density", "program": "our DFT code", "known_error": "In our tests on over 100 crystals, our DFT code's and VASP's mean charges of an element differed by 0.01 e in the median, and by about 0.3 e at most, in perchlorates, where our DFT code's match a calculation with all the electrons."}, "notes": ["A Bader charge is not an oxidation state: in a salt it's usually smaller, and in an alloy it also counts how the atoms share the space.", "Our own script averages the atoms' charges, and gives any maximum of the density on a bond between two like atoms of a non-metal or metalloid to those atoms.", "The values leave out spin–orbit coupling.", "The remaining notes are on the crystal's structure and ground state.", "The gap in r²SCAN+rVV10 is typically 20 to 30% too narrow, by our tests.", "With spin–orbit coupling a gap in r²SCAN+rVV10 is usually too narrow, so it needn't be nearer the real one than the gap without."], "structure": {"cell": {"a": 7.779, "b": 8.989, "c": 7.776, "beta": 109.5}, "sites": [["Sr", "4g", 0.2522, 0.1184, 0.0073], ["Sr", "4g", 0.2626, 0.3679, 0.4981], ["Te", "2e", 0, 0.6256, 0.25], ["Se", "2e", 0, 0.1233, 0.25], ["Se", "2f", 0.5, 0.3731, 0.25], ["Se", "2f", 0.5, 0.8769, 0.25]], "relaxed_in": "r²SCAN+rVV10", "starting_structure": "a calculated one from the Alexandria database"}, "values": {"mean_charges_e": {"Sr": 1.5, "Te": -1.46, "Se": -1.51}, "mean_basin_volumes_Å3": {"Sr": 19.8, "Te": 49.8, "Se": 42.4}}, "ground_state": {"method": "r²SCAN+rVV10", "program": "our DFT code", "energy_above_hull_meV_per_atom": 17, "magnetic_order": "none"}, "run_times": {"this_property": ["Our DFT code, r²SCAN+rVV10 single point with Bader charges (16 atoms, 72 k-points): 18 s on 16 vCPUs (AMD EPYC)."]}}